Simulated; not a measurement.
{"formula": "Ba3P4O13", "space_group": "P-1", "property": "Seebeck coefficient against doping and temperature", "of": {"carriers": "electrons"}, "method": {"name": "Boltzmann equation at a constant relaxation time, on r²SCAN's bands with spin–orbit coupling", "program": "The DFT code and BoltzTraP2 26.3.1", "known_error": "In our only tests with gaps over 1 eV in r²SCAN, on three oxides and TiCoSb, whose gaps reach 2.2 eV, it fell short of all 14 measured coefficients, typically by a third. Our checks add no k-points between the lines that a note describes, so a value can occasionally be off by several times what they show, above all where many bands cross near an edge, as in a supercell."}, "notes": ["Each mass is that of one parabolic band with as many electrons and the same conductivity or Seebeck coefficient.", "The values without an axis are for grains of all orientations side by side. In so low a symmetry the axes are the conductivity's principal ones, which are found anew at each doping and temperature.", "While one sign of carrier conducts, the coefficient depends on how the relaxation time changes with energy, and not on its length. The second set of values has scattering in proportion to the density of states, which in doped crystals missed measurements by more, nearly always falling short, and sometimes had the wrong sign.", "The highest power factor is sought among the dopings of 10¹⁷ to 10²¹ per cm³ that give the coefficient the carriers' own sign, and leave the Fermi level within 0.5 eV of the gap.", "Doping only moves the Fermi level in the static crystal's bands, which is crude at 10²¹ per cm³. Phonon drag and polarons are left out, and whether the crystal can be so doped or so heated isn't calculated.", "The remaining notes are on the crystal's structure and ground state.", "The gap in r²SCAN is typically 20 to 30% too narrow, by our tests."], "caution": "Some of these results are doubtful; see the notes after them.", "structure": {"cell": {"a": 7.592, "b": 8.655, "c": 10.611, "alpha": 108.08, "beta": 104.58, "gamma": 102.47}, "sites": [["Ba", "1a", 0, 0, 0], ["Ba", "1f", 0.5, 0, 0.5], ["Ba", "2i", 0.1327, 0.221, 0.7287], ["Ba", "2i", 0.3492, 0.7695, 0.7707], ["P", "2i", 0.1626, 0.5413, 0.366], ["P", "2i", 0.1741, 0.2047, 0.3641], ["P", "2i", 0.3418, 0.8191, 0.1453], ["P", "2i", 0.3481, 0.4802, 0.1355], ["O", "2i", 0.0314, 0.8847, 0.7408], ["O", "2i", 0.0383, 0.5155, 0.7338], ["O", "2i", 0.1925, 0.4091, 0.439], ["O", "2i", 0.2021, 0.8363, 0.224], ["O", "2i", 0.2051, 0.1439, 0.4851], ["O", "2i", 0.2153, 0.3074, 0.0318], ["O", "2i", 0.2303, 0.715, 0.483], ["O", "2i", 0.3011, 0.6136, 0.0688], ["O", "2i", 0.3112, 0.5418, 0.283], ["O", "2i", 0.3114, 0.8841, 0.0267], ["O", "2i", 0.3245, 0.2027, 0.2947], ["O", "2i", 0.4421, 0.4983, 0.8221], ["O", "2i", 0.4489, 0.1035, 0.7558]], "relaxed_in": "r²SCAN", "starting_structure": "a measured one from the Crystallography Open Database"}, "values": {"net_doping_per_cm3": [1e+18, 1e+19, 1e+20, 1e+21], "seebeck_coefficient_microvolt_per_K": {"300 K": [-407, -216, -70, null], "600 K": [-497, -302, -126, null], "900 K": [-549, -352, -167, -28]}, "seebeck_coefficient_with_scattering_by_density_of_states_microvolt_per_K": {"300 K": [-362, -175, -43, null], "600 K": [-448, -254, -85, null], "900 K": [-496, -300, -116, 47]}, "seebeck_coefficient_by_axis_microvolt_per_K": {"best conducting": {"300 K": [-408, -217, -70, null], "600 K": [-498, -302, -128, null], "900 K": [-553, -356, -173, -45]}, "second": {"300 K": [-408, -216, -71, null], "600 K": [-498, -302, -127, null], "900 K": [-550, -353, -168, -20]}, "third": {"300 K": [-406, -215, -70, null], "600 K": [-496, -300, -123, null], "900 K": [-544, -346, -158, -4]}}, "conductivity_over_relaxation_time_1e18_per_ohm_m_s": {"300 K": [0.054, 0.54, 5.1, null], "600 K": [0.052, 0.51, 4.9, null], "900 K": [0.048, 0.48, 4.6, 23]}, "conductivity_over_relaxation_time_by_axis_1e18_per_ohm_m_s": {"best conducting": {"300 K": [0.057, 0.57, 5.4, null], "600 K": [0.055, 0.55, 5.3, null], "900 K": [0.052, 0.52, 5.0, 31]}, "second": {"300 K": [0.056, 0.56, 5.3, null], "600 K": [0.054, 0.53, 5.1, null], "900 K": [0.05, 0.5, 4.8, 24]}, "third": {"300 K": [0.049, 0.48, 4.5, null], "600 K": [0.046, 0.46, 4.3, null], "900 K": [0.043, 0.42, 3.9, 14]}}, "fermi_level_above_the_conduction_band_bottom_eV": {"300 K": [-0.06, 0.01, 0.14, null], "600 K": [-0.17, -0.04, 0.13, null], "900 K": [-0.31, -0.12, 0.1, 0.48]}, "conductivity_mass_in_electron_masses": {"300 K": [0.52, 0.53, 0.56, null], "600 K": [0.55, 0.55, 0.57, null], "900 K": [0.58, 0.59, 0.62, 1.2]}, "seebeck_mass_in_electron_masses": {"300 K": [0.51, 0.51, 0.52, null], "600 K": [0.52, 0.52, 0.52, null], "900 K": [0.51, 0.51, 0.51, 0.31]}, "highest_power_factor_over_relaxation_time_1e10_W_per_m_K2_s": {"300 K": 2.9, "600 K": 7.9, "900 K": 13}, "doping_at_that_power_factor_per_cm3": {"300 K": 3e+19, "600 K": 8e+19, "900 K": 1e+20}, "seebeck_coefficient_at_that_power_factor_microvolt_per_K": {"300 K": -135, "600 K": -139, "900 K": -156}, "gap_of_these_bands_eV": 6.02}, "ground_state": {"method": "r²SCAN", "program": "dft", "energy_above_hull_meV_per_atom": 1, "magnetic_order": "none"}, "notes_on_the_results": {"notes": ["The bands have a gap of 6.02 eV, against a gap of 6.02 eV without spin–orbit coupling.", "Within 0.3 eV of their bottom, the conduction bands have minima at Γ (one valley).", "The sums count the calculated bands' states within 1.2 eV of the band edges, with BoltzTraP2's limit on the Fermi function's argument (fd._FD_XMAX) set to 60. For the second set, our script finds the mean squared velocity at each energy in bins of 0.005 meV, on up to eight randomly shifted k-meshes.", "BoltzTraP2 interpolated the bands from 450 k-points that symmetry leaves distinct, and misses further points near the edges by about 1 meV. The crystal's lattice planes lie up to 9.5 Å apart, so each k-point near a band edge was put on a line of 16 across the zone, at right angles to those planes. As a check, the sums were repeated with lines of half as many, and with a Fourier series that is smoother from one line to the next, each time with other random shifts. That changes the given tables of Seebeck coefficients and conductivities by 2% or less, with a coefficient's size taken as at least 86 μV/K and at most 500.", "A null Seebeck coefficient at one doping is where the Fermi level would lie over 0.5 eV beyond the gap, which wasn't calculated."]}, "run_times": {"this_property": ["r²SCAN+SOC single point with band energies, 3 runs (40 atoms, 18 k-points): from 26 s (bands at 7 k-points) to 2.2 min (bands at 93 k-points) on 16 vCPUs, summing to 4.2 min.", "r²SCAN+SOC single point with band energies, 3 runs (40 atoms, 18 k-points): from 2.4 min to 7.5 min (both of those: bands at 113 k-points) on 16 vCPUs (Intel Xeon), summing to 13 min.", "BoltzTraP2, band interpolation and Boltzmann transport, 3 runs (40 atoms, 23 bands): from 33 s (254 irreducible k-points) to 35 s (450 irreducible k-points) on 4 vCPUs (Intel Xeon), summing to 1.7 min.", "BoltzTraP2, band interpolation and search for valleys (40 atoms, 23 bands, 118 irreducible k-points): 4 s on 4 vCPUs (AMD EPYC).", "Together these used 4.8 vCPU-hours."]}}